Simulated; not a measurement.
{"formula": "La2RuSi3", "space_group": "Fmmm", "property": "Bader charges", "method": {"name": "r²SCAN, with Bader's analysis of the density", "program": "our DFT code", "known_error": "In our tests on over 100 crystals, our DFT code's and VASP's mean charges of an element differed by 0.01 e in the median, and by about 0.3 e at most, in perchlorates, where our DFT code's match a calculation with all the electrons."}, "notes": ["Sites are numbered by element in the order of the structure's list, and are given only where an element's atoms differ by 0.05 e or more.", "A Bader charge is not an oxidation state: in a salt it's usually smaller, and in an alloy it also counts how the atoms share the space.", "Our own script averages the atoms' charges, and gives any maximum of the density on a bond between two like atoms of a non-metal or metalloid to those atoms.", "Electrons between the atoms, as in an electride, count as an atom's unless the density has a maximum there."], "values": {"mean_charges_e": {"La": 1.51, "Ru": -1.19, "Si": -0.61}, "charges_of_unlike_sites_e": {"Si1": -0.56, "Si2": -0.64}, "mean_basin_volumes_Å3": {"La": 21.9, "Ru": 23.9, "Si": 21.0}}, "structure": {"cell": {"a": 8.357, "b": 8.729, "c": 14.355}, "sites": [["La", "8f", 0.25, 0.25, 0.25], ["La", "8h", 0, 0.2418, 0], ["Ru", "8i", 0, 0, 0.1664], ["Si", "8i", 0, 0, 0.3322], ["Si", "16n", 0.2505, 0, 0.4156]], "relaxed_in": "r²SCAN", "starting_structure": "a calculated one from the Alexandria database"}, "ground_state": {"method": "r²SCAN", "program": "our DFT code", "energy_above_hull_meV_per_atom": 86, "magnetic_order": "none"}, "run_times": {"this_property": ["Our DFT code, r²SCAN single point with Bader charges (12 atoms, 360 k-points): 12 s on 16 vCPUs (AMD EPYC)."]}}